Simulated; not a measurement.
{"material": "amorphous Ta₆₁Hf₂₆Y₁₃ oxide", "family": "amorphous high-κ oxides", "design": {"base": "Ta", "second": "Hf", "second_percent": 26, "third": "Y", "third_percent": 13, "fourth": null, "fourth_percent": 0, "nitrogen": 0}, "nominal_atomic_percent": {"Hf": 8.02, "O": 69.14, "Ta": 18.83, "Y": 4.01}, "method": "One cell of this glass, which learned potentials quenched from the melt and DFT then relaxed. One cell's values scatter about the glass's. Springs kept the hot anions from pairing. So fast a quench leaves more disorder than a real glass has, and the composition may really crystallise or unmix. VASP then calculated the cells in r²SCAN+rVV10 at one k-point, without spin. A cell counts as relaxed if no force is over 0.15 eV/Å. A learned potential proposes how the ions follow a strain or a field, and directions in which it slides are pinned. That can leave one cell's modulus a fifth too high. The moduli are Voigt's averages, an upper bound. Neighbours are counted within 1.32 times the cation's usual distance to its three nearest anions, and their means are over the cations. The mean bond length averages each kind of bond's median. The formation energy is from the elements' crystals and molecules, whose runs had their own cutoff and k-meshes, with no correction. The electrons' responses are plain r²SCAN's. The spectrum is of independent electrons on a finer mesh, with the empty bands raised by HSE06's shift. Tauc's line is fitted where α is 30,000 to 200,000 per cm, and no gap is given where it ends well below the cells' lowest transitions. The index is at 633 nm, from ε∞ in a finite field, with that spectrum's dispersion.", "check_against_measurements": {"summary": "Against measurements on dense films and bulk glasses of oxides and oxynitrides, this method's mean error, and its root-mean-square error in a change, were: density 1% low and 5% (45 cases); Young's modulus 18% low and 21% (29 cases); index 1% high and 3% (34 cases); dielectric constant κ 3% low and 37% (76 cases); Tauc gap 13% low and 23% (31 cases, and 1 with no value). Over amorphous materials of all sorts, they were 1% high and 2% for 50 bond lengths, and 1% high and 13% for 53 coordination numbers. No formation energy or thermal conductivity was compared.", "properties": {"density": {"bar": "met", "least_change_taken_as_resolved": "12%"}, "Young's modulus": {"bar": "missed, with an error in a change of 21% (23% among films), against a bar of 11% and 64% for predicting no change", "least_change_taken_as_resolved": "26%"}, "refractive index": {"bar": "missed, with an error in a change of 4.1% among films, against a bar of 3.5% and 19% for predicting no change", "least_change_taken_as_resolved": "7%"}, "dielectric constant κ": {"bar": "missed, with an error in a change of 37% (45% among films), against a bar of 15% and 90% for predicting no change", "least_change_taken_as_resolved": "57%"}, "Tauc gap": {"bar": "missed, with an error in a change of 23%, against a bar of 9% and 39% for predicting no change", "least_change_taken_as_resolved": "26%"}, "mean bond length": {"bar": "missed, with an error in a change of 2.7% among films, against a bar of 2% and 22% for predicting no change", "least_change_taken_as_resolved": "4%"}, "mean coordination number": {"bar": "missed, with an error in a change of 13% (15% among films), against a bar of 10% and 69% for predicting no change", "least_change_taken_as_resolved": "17%"}}}, "atoms_in_the_cell": {"Hf": 8, "O": 67, "Ta": 18, "Y": 4}, "density_g_per_cm3": 7.966, "youngs_modulus_gpa": 123.394, "mean_coordination": 6.233, "mean_bond_length_angstrom": 2.074, "formation_energy_ev_per_atom": -3.314, "static_dielectric_constant": 17.305, "refractive_index": 2.098, "tauc_gap_ev": 4.877, "bulk_modulus_gpa": 107.732, "shear_modulus_gpa": 47.129, "electronic_dielectric_constant": 4.243, "hse06_gap_between_levels_at_gamma_ev": 4.724, "failures": [], "structure_from_the_learned_potential": {"cubic_cell_side_angstrom": 10.902, "positions_angstrom": {"Hf": [[0.779, 10.592, 5.575], [1.805, 0.723, 8.949], [3.483, 8.523, 3.981], [5.501, 0.463, 5.725], [7.437, 2.787, 3.445], [0.59, 3.871, 9.19], [7.387, 5.696, 0.268], [5.38, 8.192, 9.768]], "O": [[6.789, 10.162, 2.934], [8.065, 2.896, 6.865], [7.803, 4.621, 4.439], [10.387, 3.44, 7.292], [5.892, 4.103, 2.85], [9.968, 9.212, 5.057], [4.568, 6.687, 3.188], [2.226, 6.161, 7.771], [4.495, 10.067, 10.725], [1.179, 2.567, 2.423], [5.396, 5.148, 0.335], [1.933, 9.882, 9.852], [1.769, 2.311, 10.471], [9.054, 2.368, 4.746], [4.548, 4.209, 7.744], [6.784, 0.05, 10.683], [5.448, 5.699, 5.617], [0.718, 8.246, 0.526], [3.995, 1.851, 5.892], [3.685, 7.657, 10.795], [6.277, 1.666, 4.443], [8.158, 2.177, 9.383], [1.102, 1.909, 5.082], [8.438, 5.558, 6.798], [2.389, 8.133, 2.168], [10.684, 0.238, 3.546], [0.885, 8.854, 6.864], [7.627, 5.125, 9.182], [4.396, 1.404, 1.414], [6.744, 1.711, 1.724], [1.381, 5.387, 10.44], [4.57, 9.835, 4.977], [1.487, 7.338, 4.376], [10.81, 1.586, 8.887], [8.694, 10.638, 8.319], [10.379, 5.659, 8.786], [9.249, 2.495, 2.283], [8.281, 8.06, 7.269], [10.897, 5.956, 5.878], [7.08, 7.586, 4.245], [7.517, 3.766, 0.719], [1.916, 9.796, 4.204], [9.924, 0.507, 6.4], [9.868, 7.962, 9.366], [9.059, 8.968, 1.739], [6.084, 1.243, 7.639], [4.937, 6.89, 8.326], [1.9, 0.485, 7.014], [3.562, 3.654, 1.273], [10.075, 6.901, 3.057], [7.283, 10.316, 5.765], [6.389, 8.72, 0.933], [7.165, 6.492, 2.09], [9.531, 0.542, 0.316], [3.338, 7.419, 5.871], [9.435, 6.119, 0.467], [2.031, 2.99, 8.053], [2.061, 0.101, 1.34], [3.741, 1.01, 9.042], [5.596, 2.478, 10.129], [10.607, 4.098, 4.293], [7.35, 7.488, 9.831], [5.622, 9.649, 8.446], [2.727, 4.488, 5.708], [1.559, 5.367, 2.427], [10.212, 3.388, 10.686], [4.22, 9.712, 2.233]], "Ta": [[5.678, 10.714, 1.484], [8.887, 2.261, 0.334], [2.451, 2.744, 6.227], [2.753, 9.282, 0.614], [9.251, 1.629, 7.863], [9.282, 4.173, 5.849], [5.469, 0.469, 9.244], [6.192, 5.892, 3.922], [1.426, 7.172, 6.382], [2.458, 1.975, 1.233], [4.066, 5.836, 7.039], [8.791, 9.685, 6.462], [0.019, 6.757, 10.526], [0.427, 5.826, 3.773], [10.63, 2.068, 3.622], [7.472, 8.41, 2.516], [5.479, 3.207, 0.981], [8.659, 6.578, 8.411]], "Y": [[3.328, 5.936, 1.319], [0.203, 8.91, 2.844], [6.461, 3.463, 8.278], [8.675, 9.636, 10.393]]}}, "structure_relaxed_by_dft": {"cubic_cell_side_angstrom": 10.841, "positions_angstrom": {"Hf": [[0.724, 10.562, 5.431], [1.901, 0.701, 8.792], [3.535, 8.51, 3.919], [5.548, 0.488, 5.759], [7.394, 2.852, 3.434], [0.676, 3.777, 9.116], [7.301, 5.428, 0.386], [5.458, 8.123, 9.734]], "O": [[6.929, 10.04, 2.997], [8.103, 2.917, 6.818], [7.792, 4.732, 4.386], [10.467, 3.458, 7.129], [5.814, 4.134, 2.886], [9.869, 9.194, 4.964], [4.422, 6.621, 3.173], [2.044, 6.17, 7.62], [4.62, 9.944, 10.609], [0.993, 2.638, 2.207], [5.261, 4.986, 0.408], [2.054, 9.863, 9.791], [1.876, 2.174, 10.361], [9.063, 2.528, 4.701], [4.545, 4.43, 7.901], [6.912, 0.41, 0.062], [5.332, 5.7, 5.606], [0.915, 8.118, 0.395], [4.054, 1.914, 5.861], [3.786, 7.534, 10.814], [6.484, 1.778, 4.718], [8.15, 2.12, 9.265], [1.133, 1.962, 4.923], [8.275, 5.453, 6.919], [2.422, 8.078, 2.163], [10.675, 0.28, 3.487], [0.749, 8.829, 6.787], [7.667, 4.865, 9.299], [4.243, 1.253, 1.073], [6.237, 1.665, 2.165], [1.539, 5.239, 10.35], [4.581, 9.868, 4.883], [1.197, 7.221, 4.185], [0.022, 1.657, 8.759], [8.891, 10.579, 8.241], [10.34, 5.504, 8.91], [9.05, 2.195, 2.244], [8.438, 7.952, 7.393], [10.549, 5.964, 5.744], [6.956, 7.579, 4.238], [7.404, 3.478, 0.893], [1.917, 9.679, 4.168], [9.824, 0.555, 6.224], [9.777, 7.737, 9.605], [9.162, 9.022, 1.55], [6.165, 1.204, 7.655], [4.758, 7.198, 8.12], [1.877, 0.534, 6.843], [3.422, 3.532, 1.547], [9.394, 7.182, 3.168], [7.18, 10.1, 5.898], [6.606, 8.807, 0.886], [6.972, 6.535, 2.036], [9.661, 0.467, 0.144], [3.132, 7.41, 5.698], [9.284, 5.9, 0.632], [2.17, 2.928, 8.011], [1.889, 10.783, 1.455], [3.862, 0.769, 8.755], [5.541, 2.498, 10.055], [10.549, 4.198, 4.053], [7.237, 7.169, 9.864], [6.384, 9.654, 8.863], [2.743, 4.49, 5.72], [0.806, 5.866, 1.879], [10.238, 3.316, 10.656], [4.231, 9.632, 2.165]], "Ta": [[5.779, 10.603, 1.582], [8.911, 2.122, 0.234], [2.452, 2.718, 6.154], [2.846, 9.16, 0.559], [9.29, 1.652, 7.731], [9.259, 4.279, 5.8], [5.59, 0.557, 9.341], [6.089, 5.91, 3.9], [1.249, 7.151, 6.217], [2.364, 1.804, 1.23], [3.954, 5.896, 6.987], [8.788, 9.571, 6.474], [0.067, 6.499, 10.727], [10.76, 6.021, 3.523], [10.555, 2.134, 3.533], [7.697, 8.3, 2.532], [5.291, 3.084, 1.068], [8.636, 6.431, 8.554]], "Y": [[3.174, 5.859, 1.319], [0.332, 9.132, 2.56], [6.446, 3.468, 8.158], [8.508, 9.547, 10.254]]}}, "run_times": ["melt and quench on the learned potential PET-MAD-S 1.6 (with VASP's single points, to correct its pressure), 6 runs (97 to 104 atoms): 7,367 to 9,428 s each on 4 vCPUs (AMD EPYC).", "r²SCAN+rVV10 relaxation in VASP, 6 runs (97 to 104 atoms): 425 to 2,237 s each on 16 vCPUs (AMD EPYC, Intel Xeon).", "r²SCAN response to a field in VASP, 4 runs (97 to 104 atoms): 1,638 to 2,885 s each on 16 vCPUs (AMD EPYC, Intel Xeon).", "r²SCAN+rVV10 force constants in VASP, 4 runs (97 to 104 atoms): 706 to 813 s each on 16 vCPUs (AMD EPYC, Intel Xeon).", "r²SCAN+rVV10 elastic constants in VASP, 6 runs (97 to 104 atoms): 984 to 1,618 s each on 16 vCPUs (AMD EPYC, Intel Xeon).", "HSE06 levels in VASP, 4 runs (97 to 104 atoms): 262 to 575 s each on 16 vCPUs (AMD EPYC, Intel Xeon).", "r²SCAN optical spectrum in VASP, 4 runs (97 to 104 atoms): 498 to 1,029 s each on 16 vCPUs (AMD EPYC, Intel Xeon)."]}